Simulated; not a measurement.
{"formula": "CsBa2I5", "space_group": "Immm", "property": "Bader charges", "method": {"name": "r²SCAN+rVV10, with Bader's analysis of the density", "program": "our DFT code", "known_error": "In our tests on over 100 crystals, our DFT code's and VASP's mean charges of an element differed by 0.01 e in the median, and by about 0.3 e at most, in perchlorates, where our DFT code's match a calculation with all the electrons."}, "notes": ["A Bader charge is not an oxidation state: in a salt it's usually smaller, and in an alloy it also counts how the atoms share the space.", "Our own script averages the atoms' charges, and gives any maximum of the density on a bond between two like atoms of a non-metal or metalloid to those atoms.", "The values leave out spin–orbit coupling.", "The remaining notes are on the crystal's structure and ground state.", "The gap of a halide in r²SCAN+rVV10 is typically 25 to 35% too narrow, by our tests.", "With spin–orbit coupling a gap in r²SCAN+rVV10 is usually too narrow, so it needn't be nearer the real one than the gap without."], "values": {"mean_charges_e": {"Cs": 0.86, "Ba": 1.49, "I": -0.77}, "mean_basin_volumes_Å3": {"Cs": 44.3, "Ba": 28.8, "I": 55.5}}, "structure": {"cell": {"a": 5.069, "b": 8.605, "c": 17.673}, "sites": [["Cs", "2a", 0, 0, 0], ["Ba", "4j", 0.5, 0, 0.3113], ["I", "2d", 0.5, 0, 0.5], ["I", "8l", 0, 0.2668, 0.3516]], "relaxed_in": "r²SCAN+rVV10", "starting_structure": "a calculated one from the Alexandria database"}, "ground_state": {"method": "r²SCAN+rVV10", "program": "our DFT code", "energy_above_hull_meV_per_atom": 57, "magnetic_order": "none"}, "notes_on_the_results": {"notes": ["The remaining notes are on the crystal's structure and ground state.", "The crystal lies 57 meV per atom above another structure of this formula, one built by analogy with a form of CsSr₂I₅, in space group P2_1/c."]}, "run_times": {"this_property": ["Our DFT code, r²SCAN+rVV10 single point with Bader charges (8 atoms, 120 k-points): 62 s on 4 vCPUs (Intel Xeon)."]}}